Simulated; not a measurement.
{"material": "amorphous SiO₂/largely crystalline HfO₂ with an oxide layer of 50% Be and 50% Mg, at 10.9×10¹⁴ cations/cm²", "family": "thinner and thicker dipole layers between amorphous silica and largely crystalline hafnia", "design": {"dopant": "Be", "codopant": "Mg", "share": 50, "cations": 12}, "added_cations_1e14_per_cm2": {"Be": 5.44, "Mg": 5.44}, "method": "Learned potentials made this structure. NEP89 quenched the two films, and PET-MAD relaxed them, and then, with every mass set to 25 u, melted the middle of the stack at 5000 K, held it at 3200 K for 4.5 ps, cooled it to 1400 K in 9 ps and then to 100 K, and relaxed it. r²SCAN at 500 eV (PAW, Γ point, dipole correction) then relaxed it for up to 12 steps, towards 0.12 eV/Å. Atoms tagged 0 stayed where the potentials put them, and those tagged 2 moved as one body. The undoped stacks' and crystalline oxides' values were calculated beforehand in the DFT code, with the same PAW files. A threshold shift is the vacuum step of a blank, which is the same stack with a layer of HfO₂, less this stack's. The blank's layer has as many cations as this one. What HSE06 adds to the blank is taken from a blank with eight. No cell was tested for whether bonds still join the silica to the hafnia.", "check_against_measurements": "At this dose the method failed its check. With La, Al and Y, mean shifts from the blank were 0.37 V off, where predicting no shift gives 0.29, though the three came out in the measured order. From the stack with no layer, which wasn't the check's zero, they were 0.20 V off. The measured values were interpolated or scaled from other doses, and the other elements and quantities are unchecked at this one. No measured shift was compared for Be. Measured with Mg alone, in other stacks: −0.2 V (Ritzenthaler et al., ICICDT 2015) and −0.5 V (Sato et al., VLSI Symposium 2008), both at unknown doses.", "limits": "There is no silicon channel, gate metal or fixed charge, and the layer was put at the interface by hand. The potentials have no explicit long-range electrostatics. PET-MAD's energies favour large dipoles more than r²SCAN's do, so it probably exaggerates differences between layers. The slab's free faces can set its gap. The melt's height is fixed by an assumed volume for each oxide, which the added thickness mostly repeats.", "note": "This is one small glass. Its step scatters from glass to glass by 0.6 to 1.2 V, depending on the layer, so only the mean of many is a prediction. A state's shares are as the DFT code divides it among the atoms, and another division would give other shares.", "zero_of_the_shifts": "The blank only adds HfO₂ to HfO₂, which should shift nothing, yet its vacuum step lies 0.41 ± 0.05 V from that of the stack with no layer, for an unknown cause. So the zero of these shifts is unsure by about that much, and those from the blank were mostly more negative than the measured ones. This layer's mean shift is negative from the blank and positive from the stack with no layer, so the calculation doesn't show which way it moves a threshold.", "threshold_shift_of_all_cells_V": {"mean": -0.399, "standard_error": 0.084, "cells": 128, "mean_from_the_stack_with_no_layer": 0.011}, "r2SCAN": {"vacuum_step_hafnia_less_silica_eV": -0.8, "slab_gap_eV": 4.345, "highest_filled_state_shares": {"Si": 0.0, "O": 0.95, "Hf": 0.05, "Mg": 0.0, "Be": 0.0}, "lowest_empty_state_shares": {"Si": 0.0, "O": 0.36, "Hf": 0.62, "Mg": 0.01, "Be": 0.01}, "threshold_shift_V": -0.549, "largest_force_left_eV_per_angstrom": 0.068, "dopants": {"Be": {"effective_coordination_number": 3.35, "oxygen_bond_angstrom": 1.607, "share_of_its_oxygens_on_Si": 0.56, "share_of_its_oxygens_on_Hf": 0.5}, "Mg": {"effective_coordination_number": 4.35, "oxygen_bond_angstrom": 2.062, "share_of_its_oxygens_on_Si": 0.52, "share_of_its_oxygens_on_Hf": 0.74}}, "Si_O_Si_bridges": 37, "oxygens_on_one_Si": 22, "O_O_bonds": 0}, "structure_from_the_learned_potentials": {"cell_angstrom": [10.5, 10.5, 29.0], "elements": "Si O Si Si Si O O O O Si O O Si O O O O O Si O O Si O O Si Si O Si O Si O O O O Si O O Si O Si O O O Si Si O Si Si Si O Si O O O Si O O O O O O O O Si O O O O O Si O O O Hf Hf Hf Hf Hf Hf O Hf O Hf O O O O O Hf Hf O O O O Hf O O O Hf O O O O O Hf O O O O Hf Hf Hf Hf O O O O O O O O Hf O Hf O O O Hf O O O O Hf O O O O Hf O Hf O O Hf O Mg O Be O O Mg O O O O O Mg Be O Be Mg Mg O Be Be O Be Mg O", "tags": "111101100011101111100011001001100010010001111001001111000110010000110111121221211111212122211222211112121211212212112211112112211122112222221222111111111111111111111111", "positions_angstrom": [[8.492, 8.305, 12.32], [4.988, 4.682, 15.153], [6.265, 9.388, 11.121], [2.637, 7.877, 9.604], [8.864, 7.868, 6.622], [7.387, 0.002, 10.932], [2.154, 7.684, 11.082], [5.533, 2.681, 6.96], [7.373, 4.471, 6.32], [2.384, 2.802, 9.175], [1.429, 0.074, 12.983], [9.403, 4.26, 10.577], [5.285, 3.558, 11.654], [10.433, 10.126, 8.851], [3.197, 9.38, 9.371], [8.877, 1.59, 9.959], [8.796, 8.127, 10.711], [3.122, 1.517, 10.014], [7.75, 7.521, 9.62], [9.747, 3.645, 5.671], [7.304, 3.575, 8.764], [9.928, 2.061, 6.051], [6.863, 8.651, 12.473], [1.071, 7.822, 13.431], [4.35, 5.27, 9.08], [6.373, 3.944, 7.47], [10.131, 1.667, 14.57], [0.784, 9.171, 7.839], [3.167, 4.187, 8.961], [0.516, 9.394, 13.543], [10.294, 5.636, 14.916], [6.188, 0.344, 5.941], [8.029, 0.079, 7.786], [1.421, 7.861, 8.524], [0.355, 4.094, 11.255], [2.064, 2.247, 7.712], [4.922, 0.519, 8.294], [6.444, 0.888, 15.432], [10.311, 8.581, 6.702], [8.949, 4.845, 6.453], [3.718, 6.763, 9.159], [9.566, 0.525, 17.517], [7.834, 0.224, 14.904], [8.468, 4.61, 9.3], [4.068, 0.177, 9.639], [1.906, 10.106, 7.155], [2.13, 1.106, 6.579], [7.775, 1.534, 11.178], [5.07, 1.144, 6.794], [5.334, 5.141, 7.811], [0.987, 1.857, 15.493], [5.075, 0.007, 15.458], [4.888, 10.246, 10.994], [7.644, 5.923, 9.762], [7.746, 10.481, 6.181], [3.649, 1.097, 5.995], [9.071, 6.394, 5.947], [5.021, 4.639, 10.438], [0.987, 5.44, 11.945], [9.815, 1.931, 7.68], [0.899, 1.515, 5.58], [6.05, 2.245, 14.602], [9.45, 4.824, 8.009], [9.256, 0.728, 8.619], [8.181, 7.773, 8.107], [7.981, 8.925, 5.741], [3.943, 2.893, 12.412], [6.41, 2.424, 11.132], [8.751, 1.072, 5.464], [4.167, 5.965, 15.714], [6.326, 8.268, 9.936], [1.221, 3.174, 10.213], [2.417, 8.316, 16.3], [7.057, 9.152, 23.107], [3.558, 9.891, 16.59], [8.807, 6.568, 22.008], [5.304, 1.316, 22.006], [3.63, 5.364, 19.381], [5.305, 6.565, 22.009], [6.74, 1.403, 16.985], [7.185, 4.95, 19.4], [8.773, 4.175, 13.505], [8.663, 2.408, 17.622], [5.458, 6.499, 19.752], [1.804, 10.447, 23.477], [5.105, 3.973, 19.321], [0.06, 5.159, 21.529], [1.909, 6.456, 19.872], [0.056, 9.154, 23.108], [1.805, 6.566, 22.013], [0.052, 10.408, 21.524], [2.392, 3.877, 18.756], [3.819, 2.924, 16.796], [3.554, 10.404, 21.522], [0.056, 3.902, 23.11], [7.057, 2.429, 21.718], [1.803, 2.753, 23.534], [8.756, 6.422, 19.889], [6.314, 7.975, 18.195], [0.464, 3.09, 12.546], [9.673, 7.457, 16.961], [8.807, 8.003, 23.535], [7.575, 6.021, 15.069], [5.305, 10.444, 23.478], [5.26, 2.26, 18.251], [0.057, 7.685, 21.718], [9.162, 4.38, 18.328], [3.744, 5.716, 17.314], [8.804, 10.445, 23.483], [2.173, 4.283, 16.809], [8.807, 1.317, 22.008], [3.556, 9.152, 23.106], [10.3, 10.498, 19.377], [1.805, 8.006, 23.536], [3.685, 0.761, 18.135], [7.279, 9.32, 19.103], [7.058, 10.402, 21.522], [3.555, 7.678, 21.721], [5.604, 0.96, 19.841], [0.313, 8.659, 19.043], [1.967, 3.078, 14.82], [6.935, 4.133, 14.43], [0.055, 2.436, 21.715], [8.928, 5.507, 16.649], [7.154, 6.026, 17.71], [7.057, 7.679, 21.719], [8.803, 5.194, 23.48], [0.844, 7.372, 15.659], [8.612, 1.027, 19.901], [2.587, 5.746, 15.114], [5.306, 2.752, 23.532], [3.552, 5.152, 21.526], [0.085, 6.751, 19.04], [8.246, 3.57, 16.055], [7.053, 5.153, 21.524], [3.555, 2.429, 21.719], [5.304, 5.194, 23.482], [3.554, 3.901, 23.11], [8.807, 2.753, 23.535], [1.803, 1.318, 22.004], [1.431, 1.036, 19.738], [5.306, 8.004, 23.533], [7.056, 3.9, 23.108], [1.805, 5.196, 23.489], [8.87, 9.437, 16.348], [6.085, 4.434, 12.719], [1.348, 6.999, 12.093], [4.519, 8.857, 18.141], [8.922, 6.984, 13.032], [2.14, 1.924, 18.223], [0.664, 2.707, 16.916], [1.979, 0.674, 15.982], [7.176, 3.006, 18.786], [8.547, 1.688, 12.625], [0.835, 5.776, 17.311], [4.119, 10.097, 19.637], [8.881, 0.626, 13.797], [9.435, 9.595, 12.89], [6.626, 7.286, 15.49], [1.229, 4.671, 13.825], [4.114, 2.914, 14.681], [0.026, 9.23, 15.123], [7.157, 0.14, 19.931], [9.556, 2.797, 13.32], [7.145, 8.409, 16.41], [9.049, 5.725, 13.855], [2.166, 1.734, 12.145], [5.07, 7.257, 15.525]]}, "structure_after_r2SCAN": {"cell_angstrom": [10.5, 10.5, 29.0], "elements": "Si O Si Si Si O O O O Si O O Si O O O O O Si O O Si O O Si Si O Si O Si O O O O Si O O Si O Si O O O Si Si O Si Si Si O Si O O O Si O O O O O O O O Si O O O O O Si O O O Hf Hf Hf Hf Hf Hf O Hf O Hf O O O O O Hf Hf O O O O Hf O O O Hf O O O O O Hf O O O O Hf Hf Hf Hf O O O O O O O O Hf O Hf O O O Hf O O O O Hf O O O O Hf O Hf O O Hf O Mg O Be O O Mg O O O O O Mg Be O Be Mg Mg O Be Be O Be Mg O", "tags": "111101100011101111100011001001100010010001111001001111000110010000110111121221211111212122211222211112121211212212112211112112211122112222221222111111111111111111111111", "positions_angstrom": [[8.53, 8.281, 12.298], [5.053, 4.572, 15.072], [6.276, 9.372, 11.117], [2.637, 7.876, 9.598], [8.864, 7.868, 6.622], [7.386, -0.018, 10.864], [2.141, 7.66, 11.065], [5.533, 2.681, 6.96], [7.373, 4.471, 6.32], [2.384, 2.802, 9.175], [1.51, -0.004, 12.981], [9.376, 4.238, 10.577], [5.314, 3.539, 11.624], [10.433, 10.126, 8.851], [3.194, 9.383, 9.379], [8.886, 1.587, 9.951], [8.809, 8.113, 10.685], [3.12, 1.514, 10.016], [7.747, 7.51, 9.614], [9.747, 3.645, 5.671], [7.304, 3.575, 8.764], [9.928, 2.061, 6.051], [6.908, 8.655, 12.461], [1.114, 7.751, 13.395], [4.35, 5.27, 9.08], [6.373, 3.944, 7.47], [10.169, 1.577, 14.49], [0.784, 9.171, 7.839], [3.167, 4.187, 8.961], [0.571, 9.323, 13.518], [10.344, 5.554, 14.847], [6.188, 0.344, 5.941], [8.029, 0.079, 7.786], [1.421, 7.861, 8.524], [0.343, 4.057, 11.213], [2.064, 2.247, 7.712], [4.922, 0.519, 8.294], [6.49, 0.779, 15.334], [10.311, 8.581, 6.702], [8.949, 4.845, 6.453], [3.718, 6.763, 9.159], [9.652, 0.431, 17.403], [7.884, 0.122, 14.822], [8.464, 4.606, 9.297], [4.075, 0.174, 9.645], [1.906, 10.106, 7.155], [2.13, 1.106, 6.579], [7.773, 1.507, 11.151], [5.07, 1.144, 6.794], [5.334, 5.141, 7.811], [1.03, 1.752, 15.405], [5.121, -0.101, 15.324], [4.893, 10.23, 11.0], [7.636, 5.915, 9.754], [7.746, 10.481, 6.181], [3.649, 1.097, 5.995], [9.071, 6.394, 5.947], [5.024, 4.634, 10.43], [1.001, 5.387, 11.902], [9.815, 1.931, 7.68], [0.899, 1.515, 5.58], [6.109, 2.139, 14.499], [9.45, 4.824, 8.009], [9.256, 0.728, 8.619], [8.181, 7.773, 8.107], [7.981, 8.925, 5.741], [3.987, 2.857, 12.384], [6.408, 2.389, 11.083], [8.751, 1.072, 5.464], [4.227, 5.871, 15.593], [6.321, 8.243, 9.94], [1.164, 3.182, 10.118], [2.492, 8.213, 16.215], [7.137, 9.08, 22.975], [3.631, 9.784, 16.483], [8.887, 6.496, 21.876], [5.384, 1.244, 21.873], [3.702, 5.282, 19.255], [5.384, 6.493, 21.877], [6.78, 1.281, 16.886], [7.226, 4.856, 19.293], [8.824, 4.118, 13.436], [8.742, 2.308, 17.548], [5.537, 6.42, 19.63], [1.883, 10.374, 23.344], [5.163, 3.883, 19.226], [0.14, 5.087, 21.397], [1.999, 6.381, 19.752], [0.136, 9.082, 22.976], [1.884, 6.494, 21.88], [0.132, 10.336, 21.392], [2.464, 3.788, 18.639], [3.873, 2.821, 16.684], [3.633, 10.331, 21.389], [0.136, 3.83, 22.978], [7.136, 2.357, 21.586], [1.883, 2.68, 23.401], [8.809, 6.35, 19.756], [6.421, 7.885, 18.107], [0.488, 3.018, 12.473], [9.72, 7.343, 16.897], [8.887, 7.931, 23.403], [7.65, 5.925, 14.973], [5.384, 10.372, 23.346], [5.323, 2.174, 18.142], [0.136, 7.612, 21.586], [9.244, 4.269, 18.242], [3.816, 5.631, 17.192], [8.883, 10.373, 23.35], [2.225, 4.197, 16.706], [8.886, 1.244, 21.875], [3.636, 9.08, 22.974], [10.386, 10.405, 19.257], [1.885, 7.934, 23.404], [3.765, 0.656, 18.014], [7.391, 9.258, 18.978], [7.137, 10.33, 21.39], [3.634, 7.606, 21.588], [5.684, 0.87, 19.714], [0.412, 8.575, 18.925], [2.009, 2.954, 14.702], [6.99, 4.031, 14.367], [0.135, 2.364, 21.583], [8.984, 5.404, 16.58], [7.199, 5.913, 17.593], [7.136, 7.607, 21.586], [8.882, 5.122, 23.347], [0.904, 7.282, 15.597], [8.694, 0.988, 19.754], [2.648, 5.638, 14.998], [5.385, 2.68, 23.4], [3.632, 5.079, 21.394], [0.162, 6.666, 18.949], [8.295, 3.463, 15.976], [7.133, 5.081, 21.392], [3.634, 2.357, 21.586], [5.383, 5.122, 23.35], [3.634, 3.829, 22.977], [8.887, 2.681, 23.403], [1.882, 1.246, 21.872], [1.513, 0.942, 19.6], [5.386, 7.931, 23.4], [7.136, 3.828, 22.975], [1.885, 5.123, 23.356], [8.919, 9.34, 16.287], [6.156, 4.403, 12.658], [1.358, 6.932, 12.065], [4.63, 8.758, 18.024], [8.961, 6.954, 12.996], [2.216, 1.823, 18.079], [0.71, 2.627, 16.809], [2.036, 0.584, 15.903], [7.213, 2.934, 18.636], [8.548, 1.639, 12.592], [0.931, 5.702, 17.228], [4.201, 10.005, 19.516], [8.935, 0.57, 13.752], [9.503, 9.555, 12.845], [6.685, 7.18, 15.379], [1.263, 4.585, 13.762], [4.174, 2.808, 14.613], [0.074, 9.144, 15.087], [7.242, 0.075, 19.806], [9.585, 2.738, 13.258], [7.205, 8.295, 16.301], [9.053, 5.679, 13.822], [2.22, 1.676, 12.19], [5.129, 7.155, 15.355]]}, "run_times": ["melt and quench of 2 cells with the learned potential PET-MAD, 64 runs (168 atoms): 2,767 to 6,503 s each on 4 vCPUs (AMD EPYC, Intel Xeon).", "r²SCAN relaxation, 128 runs (168 atoms): 121 to 727 s each on 16 vCPUs (AMD EPYC, Intel Xeon).", "HSE06 single point, 4 runs (168 atoms): 395 to 955 s each on 16 vCPUs (AMD EPYC, Intel Xeon)."]}